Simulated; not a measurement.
{"formula": "Ta2Pd9Ag", "space_group": "P4/mmm", "property": "plasma frequency and Fermi velocity", "method": {"name": "r²SCAN", "program": "The DFT code and BoltzTraP2 26.3.1", "known_error": "In our tests on 28 metals, its plasma frequencies missed the measured ones by 13% in the median and were mostly too high, most of all in the magnets Fe and FeSn, at 1.7 and 2.6 times the measured."}, "notes": ["BoltzTraP2 interpolated the bands from 126 irreducible k-points. The sums over the Fermi surface are at 300 K, without spin–orbit coupling. The plasma frequency is Drude's, unscreened. All electrons are taken to have one mean free path λ, which isn't calculated. Correlations that make electrons heavier are left out."], "values": {"plasma_frequency_eV": 3.08, "rms_fermi_velocity_1e5_m_per_s": 5.3, "resistivity_times_mean_free_path_1e-16_ohm_m2": 30.0, "lowest_plasma_frequency_eV": 2.17, "highest_plasma_frequency_eV": 3.45, "resistivity_times_mean_free_path_along_best_axis_1e-16_ohm_m2": 24.0, "resistivity_times_mean_free_path_along_worst_axis_1e-16_ohm_m2": 60.5}, "structure": {"cell": {"a": 3.94, "c": 11.838}, "sites": [["Ta", "2g", 0, 0, 0.3255], ["Pd", "1c", 0.5, 0.5, 0], ["Pd", "2e", 0, 0.5, 0.5], ["Pd", "2h", 0.5, 0.5, 0.3386], ["Pd", "4i", 0, 0.5, 0.1754], ["Ag", "1a", 0, 0, 0]], "relaxed_in": "r²SCAN", "starting_structure": "a calculated one from the Alexandria database"}, "ground_state": {"method": "r²SCAN", "program": "dft", "energy_above_hull_meV_per_atom": 0, "magnetic_order": "none"}, "notes_on_the_results": {"notes": ["The plasma frequency is 3.45 eV in the ab plane and 2.17 along c, with a root mean square of 3.08. On their own k-mesh, these sums have 0.20 states per eV and atom at the Fermi level.", "The resistivity times λ is 24.0 × 10⁻¹⁶ Ω m² in the ab plane and 60.5 along c, with a harmonic mean of 30.0."]}, "run_times": {"this_property": ["r²SCAN single point with band energies (12 atoms, 256 k-points, bands at 56 k-points): 23 s on 4 vCPUs (Intel Xeon).", "r²SCAN single point with band energies, 2 runs (12 atoms, 256 k-points): 11 s (bands at 126 k-points) and 20 s (bands at 320 k-points) on 16 vCPUs (AMD EPYC).", "BoltzTraP2, band interpolation and Boltzmann transport, 2 runs (12 atoms, 6 bands): 4 s (56 irreducible k-points) and 5 s (126 irreducible k-points) on 4 vCPUs (Intel Xeon).", "Together these used 10 vCPU-minutes."]}}